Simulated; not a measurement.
{"material": "amorphous Al₀.₆Sc₀.₄O₁.₅ on InGaAs₂", "family": "amorphous insulators on silicon, germanium and other cubic channels", "design": {"channel": "InGaAs2", "host": "Al", "guest": "Sc", "share": 0.4, "nitrogen": 0}, "what": "one periodic stack of amorphous Al₀.₆Sc₀.₄O₁.₅ and InGaAs₂(001), with two interfaces", "formula": "Al38Ga24In24Sc26As40O108", "method": "A stack is periodic, with two abrupt interfaces on InGaAs₂(001), and has no native oxide, interlayer, hydrogen or fixed charge. Both of the channel's faces end in Ga and In. The insulator has just enough extra anions to take the electrons of the faces' cut bonds. The channel is an unstrained, ordered cell of eight atoms, and not a random alloy. The insulator was melted and quenched between the faces by the learned potential PET-MAD, with every mass set to 25 u, under restraints that keep the channel whole, its back bonds free of anions, the anions apart and the film unpolarised. Then r²SCAN relaxed it for up to about eight steps at one k-point, with the channel's inner planes held, and lined up the two sides by the potentials at their atoms. The insulator's edges are medians over 6 cells of the glass alone, which PET-MAD quenched and r²SCAN relaxed. They are from PBE0 with 1/ε∞ of exact exchange, in one snapshot of PET-MAD's zero-point and 300 K vibrations. The channel's edges are HSE06's at r²SCAN's lattice, with the valence edge raised as spin–orbit coupling raises r²SCAN's. The code is our DFT code, but for the channel's lattice and spin–orbit shift and the glass's ε∞, which are VASP's.", "check_against_measurements": {"summary": "This method failed its check, against internal photoemission from one group on 12 channels and photoemission from seven groups on silicon. Between channels, a change in the insulator's conduction edge over the channel's valence edge was 0.68 eV off (root mean square), where 0.5 was allowed and predicting no change gives 0.70. A change of insulator was 0.69 eV off for electrons, against 0.64, and 0.87 for holes, against 0.92. Without silica, both were about twice as far off as predicting no change. Against internal photoemission, the conduction edges of insulators other than silica lay 0.5 eV too low on silicon, on average, and 0.5 eV too high on germanium. Barriers for holes were 0.7 eV too high on average, and Al₂O₃'s and HfO₂'s on silicon 0.9 to 2.3 eV too high. Nine of the alloy channels weren't compared, SiGe among them. The channel's gap, which the barrier for electrons subtracts, is unchecked, as are the density, the permittivity and the bonds.", "properties": {}}, "caveats": ["The potential feels no long-range field, and it sets where the ions near the interface end up, and so the interface's dipole. Melting eight pairs again in r²SCAN moved their mean barriers by up to 0.7 eV, and the standard errors leave that out.", "A stack has a gap if r²SCAN gives it over 0.3 eV at its one k-point. The others are averaged in, and the mean is unsound if they are the majority.", "By our own rule, a cell is partly crystallised if its cations' strongest Bragg peak is over half a perfect crystal's. Glassy ones have 0.15 to 0.4 of it, and some lie between.", "The hybrid's gaps of these glasses can miss those of real films by about 2 eV either way. Silica's is 9.9 eV against a measured 8.9 (Afanas'ev and Stesmans, 2000)."], "against_photoemission": "This very pair wasn't compared. In the check's Al₂O₃ on InGaAs₂, the insulator's conduction edge over the channel's valence edge is 0.27 eV below one group's measured value, and the barrier for holes is 1.33 eV above what follows from that group's gap of the insulator. This design may miss by another amount.", "this_stack": {"electron_barrier_ev": 3.213, "hole_barrier_ev": 2.782, "r2scan_gap_at_one_k_point_ev": 1.389}, "mean_of_all_stacks": {"electron_barrier_ev": 2.915, "hole_barrier_ev": 3.08, "percent_with_a_gap": 100.0}, "partly_crystallised": false, "strongest_bragg_peak_of_the_cations": 0.23, "mean_atom_of_the_channel_faces": {"bonds_to_insulator_anions": 2.062, "bonds_to_insulator_cations": 0.312, "bonds_along_the_face": 0.0, "share_with_under_four_bonds": 0.125}, "largest_force_left_ev_angstrom": 0.046, "quench_ps": 13.8, "structure_from_learned_potential": {"lattice_angstrom": [[11.782, 0.0, 0.0], [0.0, 11.782, 0.0], [0.0, 0.0, 33.469]], "sites_fractional": [["Ga", 0.0504, 0.0364, 0.4437], ["In", 0.2587, 0.2559, 0.428], ["Ga", 0.0391, 0.5482, 0.4287], ["In", 0.2649, 0.7233, 0.4547], ["Ga", 0.4908, 0.036, 0.4364], ["In", 0.7315, 0.1904, 0.4549], ["Ga", 0.4835, 0.4601, 0.4315], ["In", 0.7277, 0.7478, 0.4538], ["As", 0.1108, 0.3826, 0.3931], ["As", 0.3855, 0.1306, 0.3845], ["As", 0.1344, 0.8723, 0.4038], ["As", 0.3897, 0.6235, 0.3982], ["As", 0.6347, 0.3554, 0.3976], ["As", 0.8937, 0.1256, 0.4027], ["As", 0.6131, 0.8813, 0.403], ["As", 0.8736, 0.6427, 0.4009], ["Ga", 0.9953, 0.2512, 0.3524], ["In", 0.244, 0.9912, 0.3513], ["Ga", 0.0034, 0.763, 0.356], ["In", 0.2548, 0.5061, 0.3512], ["Ga", 0.5111, 0.2578, 0.3495], ["In", 0.7531, 0.9987, 0.3553], ["Ga", 0.5028, 0.7533, 0.3543], ["In", 0.7531, 0.5011, 0.3544], ["As", 0.1151, 0.125, 0.308], ["As", 0.385, 0.375, 0.308], ["As", 0.1151, 0.625, 0.308], ["As", 0.385, 0.875, 0.308], ["As", 0.6151, 0.125, 0.308], ["As", 0.885, 0.375, 0.308], ["As", 0.6151, 0.625, 0.308], ["As", 0.885, 0.875, 0.308], ["Ga", 0.0, 0.0, 0.264], ["In", 0.25, 0.25, 0.264], ["Ga", 0.0, 0.5, 0.264], ["In", 0.25, 0.75, 0.264], ["Ga", 0.5, 0.0, 0.264], ["In", 0.75, 0.25, 0.264], ["Ga", 0.5, 0.5, 0.264], ["In", 0.75, 0.75, 0.264], ["As", 0.1151, 0.375, 0.22], ["As", 0.385, 0.125, 0.22], ["As", 0.1151, 0.875, 0.22], ["As", 0.385, 0.625, 0.22], ["As", 0.6151, 0.375, 0.22], ["As", 0.885, 0.125, 0.22], ["As", 0.6151, 0.875, 0.22], ["As", 0.885, 0.625, 0.22], ["Ga", 0.0, 0.25, 0.176], ["In", 0.25, 0.0, 0.176], ["Ga", 0.0, 0.75, 0.176], ["In", 0.25, 0.5, 0.176], ["Ga", 0.5, 0.25, 0.176], ["In", 0.75, 0.0, 0.176], ["Ga", 0.5, 0.75, 0.176], ["In", 0.75, 0.5, 0.176], ["As", 0.1151, 0.125, 0.132], ["As", 0.385, 0.375, 0.132], ["As", 0.1151, 0.625, 0.132], ["As", 0.385, 0.875, 0.132], ["As", 0.6151, 0.125, 0.132], ["As", 0.885, 0.375, 0.132], ["As", 0.6151, 0.625, 0.132], ["As", 0.885, 0.875, 0.132], ["Ga", 0.9963, 0.0066, 0.0908], ["In", 0.2608, 0.2406, 0.0856], ["Ga", 0.0083, 0.4923, 0.0909], ["In", 0.2512, 0.7483, 0.088], ["Ga", 0.4985, 0.0008, 0.0863], ["In", 0.7453, 0.2516, 0.0872], ["Ga", 0.5001, 0.5013, 0.089], ["In", 0.7461, 0.7503, 0.0881], ["As", 0.116, 0.3671, 0.0473], ["As", 0.4041, 0.126, 0.0374], ["As", 0.1208, 0.8918, 0.0506], ["As", 0.3673, 0.6042, 0.0441], ["As", 0.6252, 0.3909, 0.0415], ["As", 0.8758, 0.116, 0.0433], ["As", 0.6113, 0.8693, 0.0393], ["As", 0.8848, 0.6112, 0.0514], ["Ga", 0.0105, 0.228, 0.0045], ["In", 0.2428, 0.0103, 0.0008], ["Ga", 0.0006, 0.7526, 0.0197], ["In", 0.243, 0.4654, 0.994], ["Ga", 0.4869, 0.3062, 0.9963], ["In", 0.7738, 0.968, 0.9967], ["Ga", 0.512, 0.7061, 0.0097], ["In", 0.8078, 0.4686, 0.9989], ["Al", 0.5972, 0.031, 0.7754], ["Al", 0.4553, 0.4712, 0.8526], ["O", 0.3587, 0.914, 0.8507], ["Al", 0.1584, 0.7832, 0.6882], ["Al", 0.4454, 0.013, 0.5941], ["Sc", 0.4473, 0.6627, 0.6938], ["Sc", 0.7441, 0.6237, 0.6375], ["Al", 0.8894, 0.8233, 0.9385], ["O", 0.5877, 0.9171, 0.6868], ["Al", 0.3626, 0.8128, 0.5294], ["Sc", 0.0924, 0.5602, 0.6537], ["Al", 0.7014, 0.3116, 0.6407], ["Sc", 0.814, 0.5989, 0.7584], ["O", 0.1032, 0.6569, 0.7108], ["O", 0.7578, 0.5278, 0.9421], ["O", 0.5655, 0.2887, 0.6526], ["Sc", 0.4051, 0.0176, 0.895], ["O", 0.1926, 0.9076, 0.6277], ["Sc", 0.1974, 0.4387, 0.8872], ["O", 0.593, 0.7529, 0.5814], ["O", 0.4175, 0.6662, 0.6362], ["O", 0.175, 0.5235, 0.9407], ["Al", 0.8916, 0.8756, 0.6497], ["Sc", 0.32, 0.9729, 0.7928], ["Al", 0.8392, 0.6202, 0.9129], ["O", 0.8197, 0.3128, 0.6735], ["Sc", 0.5895, 0.5073, 0.9329], ["O", 0.9459, 0.9927, 0.7761], ["Sc", 0.8093, 0.0686, 0.8127], ["Al", 0.468, 0.6647, 0.5875], ["O", 0.1434, 0.4696, 0.7696], ["O", 0.8277, 0.6318, 0.5807], ["Al", 0.0244, 0.3698, 0.769], ["O", 0.319, 0.3275, 0.7467], ["O", 0.1457, 0.1559, 0.4636], ["Sc", 0.1585, 0.1533, 0.9277], ["Al", 0.7531, 0.3432, 0.5685], ["Al", 0.8611, 0.9979, 0.7318], ["Sc", 0.7488, 0.7654, 0.5536], ["O", 0.445, 0.1224, 0.6931], ["O", 0.9324, 0.3561, 0.9778], ["O", 0.3456, 0.7549, 0.5764], ["O", 0.7684, 0.2176, 0.6026], ["O", 0.9523, 0.3965, 0.817], ["O", 0.367, 0.4457, 0.8943], ["O", 0.4926, 0.553, 0.5569], ["Al", 0.8613, 0.448, 0.6904], ["O", 0.2114, 0.6896, 0.7877], ["Sc", 0.4242, 0.9557, 0.6987], ["Sc", 0.0269, 0.9589, 0.8281], ["Al", 0.0457, 0.3541, 0.5756], ["Sc", 0.1005, 0.081, 0.7424], ["O", 0.4652, 0.7228, 0.805], ["O", 0.7341, 0.0284, 0.7564], ["Sc", 0.1982, 0.1719, 0.8351], ["Al", 0.1196, 0.9145, 0.5242], ["O", 0.4734, 0.9612, 0.7607], ["O", 0.539, 0.4722, 0.483], ["O", 0.1051, 0.9193, 0.703], ["Al", 0.9614, 0.3116, 0.9281], ["Sc", 0.4608, 0.7803, 0.8622], ["Sc", 0.6838, 0.795, 0.7082], ["O", 0.3493, 0.3335, 0.9728], ["O", 0.9716, 0.6195, 0.7886], ["Sc", 0.6055, 0.8639, 0.6286], ["Al", 0.9118, 0.5162, 0.593], ["O", 0.6576, 0.2808, 0.5341], ["O", 0.1058, 0.3153, 0.9119], ["O", 0.7476, 0.7531, 0.7633], ["O", 0.5184, 0.1389, 0.8911], ["O", 0.3871, 0.3496, 0.4541], ["O", 0.1073, 0.0438, 0.8809], ["O", 0.8823, 0.8242, 0.9913], ["Al", 0.1696, 0.2753, 0.6551], ["Al", 0.3231, 0.79, 0.6306], ["Sc", 0.4932, 0.2945, 0.4995], ["O", 0.1204, 0.2905, 0.5389], ["Sc", 0.3981, 0.1727, 0.7489], ["O", 0.0941, 0.572, 0.8612], ["Al", 0.9667, 0.5413, 0.8342], ["O", 0.5396, 0.6312, 0.9652], ["Sc", 0.6968, 0.892, 0.879], ["Al", 0.1062, 0.6159, 0.7616], ["Al", 0.5279, 0.6015, 0.5099], ["O", 0.8163, 0.8288, 0.4979], ["O", 0.2795, 0.0446, 0.7379], ["O", 0.252, 0.98, 0.9366], ["O", 0.9324, 0.1132, 0.7099], ["O", 0.5585, 0.3447, 0.9472], ["O", 0.4101, 0.9536, 0.5465], ["O", 0.8713, 0.3526, 0.8915], ["O", 0.6436, 0.0159, 0.8278], ["Al", 0.2678, 0.4017, 0.7888], ["O", 0.1553, 0.0281, 0.8007], ["O", 0.8559, 0.9508, 0.8553], ["Al", 0.8783, 0.2875, 0.8454], ["O", 0.0859, 0.2351, 0.7689], ["O", 0.3454, 0.1328, 0.8103], ["Al", 0.188, 0.1857, 0.5148], ["O", 0.0063, 0.9735, 0.4939], ["O", 0.5499, 0.1734, 0.7777], ["O", 0.6774, 0.5734, 0.7964], ["O", 0.8364, 0.5813, 0.8611], ["O", 0.7772, 0.7565, 0.9102], ["O", 0.7226, 0.4382, 0.6103], ["O", 0.3452, 0.1928, 0.5111], ["Al", 0.8626, 0.9628, 0.5118], ["O", 0.1125, 0.8338, 0.8532], ["O", 0.7734, 0.8099, 0.6272], ["O", 0.6593, 0.6749, 0.5049], ["O", 0.5966, 0.0112, 0.5933], ["O", 0.1359, 0.6065, 0.4623], ["Al", 0.4414, 0.2126, 0.6505], ["O", 0.1192, 0.6785, 0.9973], ["O", 0.0639, 0.4984, 0.5935], ["O", 0.3187, 0.2996, 0.6622], ["O", 0.297, 0.1775, 0.8936], ["O", 0.5481, 0.7225, 0.7365], ["O", 0.8977, 0.3888, 0.5632], ["O", 0.8072, 0.9521, 0.5609], ["O", 0.9294, 0.438, 0.7362], ["O", 0.9694, 0.1656, 0.9413], ["O", 0.3843, 0.974, 0.4678], ["O", 0.9646, 0.0078, 0.6379], ["Sc", 0.9253, 0.0481, 0.9023], ["O", 0.9632, 0.6724, 0.934], ["Sc", 0.7124, 0.0942, 0.5623], ["O", 0.7704, 0.5665, 0.701], ["O", 0.2312, 0.832, 0.504], ["O", 0.1886, 0.6988, 0.6359], ["Al", 0.3405, 0.6458, 0.8057], ["O", 0.3618, 0.5322, 0.7096], ["O", 0.1286, 0.1409, 0.6744], ["O", 0.9176, 0.5239, 0.6478], ["O", 0.5135, 0.3369, 0.8537], ["O", 0.3155, 0.7994, 0.6897], ["O", 0.6166, 0.6969, 0.6632], ["O", 0.0065, 0.9081, 0.9264], ["O", 0.3745, 0.4988, 0.8078], ["Sc", 0.9331, 0.1749, 0.6558], ["Al", 0.1439, 0.9002, 0.9049], ["O", 0.5595, 0.1559, 0.4676], ["O", 0.5714, 0.558, 0.8731], ["O", 0.7866, 0.0904, 0.5023], ["O", 0.0001, 0.7754, 0.6455], ["O", 0.1541, 0.4143, 0.6795], ["Al", 0.6915, 0.6132, 0.8463], ["O", 0.1999, 0.042, 0.5309], ["O", 0.1459, 0.1568, 0.988], ["Al", 0.1079, 0.9981, 0.6578], ["O", 0.0575, 0.8352, 0.561], ["Al", 0.3444, 0.041, 0.5112], ["O", 0.9451, 0.151, 0.8464], ["Al", 0.1098, 0.6561, 0.9468], ["Al", 0.0996, 0.7997, 0.6076], ["Sc", 0.5849, 0.1946, 0.8364], ["O", 0.3976, 0.1437, 0.6073], ["Al", 0.6079, 0.7142, 0.7846], ["O", 0.8389, 0.8865, 0.6988], ["Al", 0.1752, 0.7029, 0.8639], ["O", 0.3202, 0.669, 0.8583], ["O", 0.7915, 0.9647, 0.934], ["Sc", 0.434, 0.2838, 0.907], ["O", 0.4258, 0.9077, 0.632], ["O", 0.4202, 0.7087, 0.4968], ["Al", 0.2983, 0.4056, 0.7007], ["O", 0.7499, 0.2302, 0.8272], ["O", 0.218, 0.3424, 0.8336], ["O", 0.0528, 0.2752, 0.6211], ["O", 0.1819, 0.7521, 0.9157], ["O", 0.5331, 0.892, 0.9], ["O", 0.6466, 0.7579, 0.841]]}, "structure_after_r2scan": {"lattice_angstrom": [[11.782, 0.0, 0.0], [0.0, 11.782, 0.0], [0.0, 0.0, 33.469]], "sites_fractional": [["Ga", 0.0424, 0.0391, 0.4417], ["In", 0.2533, 0.2511, 0.4234], ["Ga", 0.0378, 0.5477, 0.4277], ["In", 0.262, 0.7298, 0.4521], ["Ga", 0.4924, 0.0387, 0.4349], ["In", 0.7312, 0.2071, 0.4645], ["Ga", 0.48, 0.4649, 0.4258], ["In", 0.7266, 0.7427, 0.4484], ["As", 0.1065, 0.3828, 0.3918], ["As", 0.3865, 0.1284, 0.3823], ["As", 0.1277, 0.8736, 0.4031], ["As", 0.3868, 0.6301, 0.3958], ["As", 0.6341, 0.3548, 0.3971], ["As", 0.8841, 0.1361, 0.4054], ["As", 0.6111, 0.8822, 0.4014], ["As", 0.8742, 0.6397, 0.3982], ["Ga", 0.9918, 0.249, 0.3525], ["In", 0.2424, 0.989, 0.3511], ["Ga", 0.0037, 0.7617, 0.3548], ["In", 0.2537, 0.5055, 0.351], ["Ga", 0.5117, 0.259, 0.349], ["In", 0.755, 0.0028, 0.3564], ["Ga", 0.5033, 0.755, 0.3529], ["In", 0.7505, 0.4981, 0.3536], ["As", 0.1151, 0.125, 0.308], ["As", 0.385, 0.375, 0.308], ["As", 0.1151, 0.625, 0.308], ["As", 0.385, 0.875, 0.308], ["As", 0.6151, 0.125, 0.308], ["As", 0.885, 0.375, 0.308], ["As", 0.6151, 0.625, 0.308], ["As", 0.885, 0.875, 0.308], ["Ga", 0.0, 0.0, 0.264], ["In", 0.25, 0.25, 0.264], ["Ga", 0.0, 0.5, 0.264], ["In", 0.25, 0.75, 0.264], ["Ga", 0.5, 0.0, 0.264], ["In", 0.75, 0.25, 0.264], ["Ga", 0.5, 0.5, 0.264], ["In", 0.75, 0.75, 0.264], ["As", 0.1151, 0.375, 0.22], ["As", 0.385, 0.125, 0.22], ["As", 0.1151, 0.875, 0.22], ["As", 0.385, 0.625, 0.22], ["As", 0.6151, 0.375, 0.22], ["As", 0.885, 0.125, 0.22], ["As", 0.6151, 0.875, 0.22], ["As", 0.885, 0.625, 0.22], ["Ga", 0.0, 0.25, 0.176], ["In", 0.25, 0.0, 0.176], ["Ga", 0.0, 0.75, 0.176], ["In", 0.25, 0.5, 0.176], ["Ga", 0.5, 0.25, 0.176], ["In", 0.75, 0.0, 0.176], ["Ga", 0.5, 0.75, 0.176], ["In", 0.75, 0.5, 0.176], ["As", 0.1151, 0.125, 0.132], ["As", 0.385, 0.375, 0.132], ["As", 0.1151, 0.625, 0.132], ["As", 0.385, 0.875, 0.132], ["As", 0.6151, 0.125, 0.132], ["As", 0.885, 0.375, 0.132], ["As", 0.6151, 0.625, 0.132], ["As", 0.885, 0.875, 0.132], ["Ga", 0.996, 0.0065, 0.09], ["In", 0.2594, 0.2417, 0.085], ["Ga", 0.0068, 0.4928, 0.09], ["In", 0.2504, 0.7484, 0.088], ["Ga", 0.4979, 0.0012, 0.0858], ["In", 0.7449, 0.2517, 0.0866], ["Ga", 0.4994, 0.5017, 0.0882], ["In", 0.7458, 0.7498, 0.0874], ["As", 0.1128, 0.3658, 0.046], ["As", 0.402, 0.1259, 0.0363], ["As", 0.1176, 0.8883, 0.0495], ["As", 0.3623, 0.6013, 0.0434], ["As", 0.624, 0.3911, 0.0404], ["As", 0.8732, 0.1139, 0.0425], ["As", 0.6081, 0.8675, 0.0387], ["As", 0.8826, 0.6101, 0.0499], ["Ga", 0.0052, 0.2262, 0.0027], ["In", 0.24, 0.0064, 0.9997], ["Ga", 0.9979, 0.7503, 0.0171], ["In", 0.2365, 0.466, 0.9918], ["Ga", 0.4815, 0.3091, 0.9953], ["In", 0.7711, 0.9638, 0.9958], ["Ga", 0.5059, 0.7061, 0.0091], ["In", 0.8032, 0.4701, 0.9962], ["Al", 0.5963, 0.0366, 0.7744], ["Al", 0.4469, 0.4719, 0.8511], ["O", 0.3568, 0.9158, 0.8489], ["Al", 0.1563, 0.7867, 0.6859], ["Al", 0.4449, 0.0091, 0.5922], ["Sc", 0.4488, 0.6625, 0.6912], ["Sc", 0.7361, 0.6234, 0.634], ["Al", 0.8834, 0.8187, 0.9363], ["O", 0.597, 0.9229, 0.6822], ["Al", 0.3617, 0.8141, 0.5271], ["Sc", 0.095, 0.5619, 0.6512], ["Al", 0.7034, 0.3091, 0.6332], ["Sc", 0.8046, 0.5891, 0.7546], ["O", 0.1061, 0.6596, 0.7095], ["O", 0.7493, 0.5278, 0.9396], ["O", 0.5696, 0.283, 0.6474], ["Sc", 0.4055, 0.0126, 0.8951], ["O", 0.1948, 0.9113, 0.6257], ["Sc", 0.19, 0.4406, 0.8849], ["O", 0.6032, 0.7367, 0.5815], ["O", 0.413, 0.6581, 0.6336], ["O", 0.1665, 0.5209, 0.9384], ["Al", 0.897, 0.8771, 0.6529], ["Sc", 0.3198, 0.9778, 0.7917], ["Al", 0.832, 0.6165, 0.9093], ["O", 0.8227, 0.3118, 0.6659], ["Sc", 0.5804, 0.5111, 0.9306], ["O", 0.9458, 0.0043, 0.7762], ["Sc", 0.8048, 0.0731, 0.8132], ["Al", 0.4682, 0.6587, 0.5856], ["O", 0.1377, 0.471, 0.767], ["O", 0.8316, 0.6344, 0.5784], ["Al", 0.0177, 0.3728, 0.7655], ["O", 0.3168, 0.3275, 0.745], ["O", 0.1402, 0.1567, 0.4605], ["Sc", 0.1547, 0.151, 0.9275], ["Al", 0.7637, 0.3439, 0.561], ["Al", 0.8616, 0.0077, 0.7324], ["Sc", 0.7469, 0.7492, 0.5458], ["O", 0.4455, 0.119, 0.6907], ["O", 0.9299, 0.3577, 0.9763], ["O", 0.3517, 0.7557, 0.5742], ["O", 0.7634, 0.217, 0.5935], ["O", 0.9436, 0.3964, 0.8131], ["O", 0.3596, 0.4459, 0.8929], ["O", 0.4869, 0.551, 0.5529], ["Al", 0.8583, 0.4465, 0.6854], ["O", 0.1984, 0.6874, 0.791], ["Sc", 0.4348, 0.9509, 0.6969], ["Sc", 0.0254, 0.9695, 0.8278], ["Al", 0.054, 0.3604, 0.5728], ["Sc", 0.1017, 0.087, 0.7423], ["O", 0.4581, 0.7212, 0.8001], ["O", 0.7336, 0.0338, 0.7563], ["Sc", 0.2093, 0.1725, 0.8374], ["Al", 0.1191, 0.9175, 0.5224], ["O", 0.4727, 0.9689, 0.7587], ["O", 0.5265, 0.4746, 0.4784], ["O", 0.1085, 0.9238, 0.7016], ["Al", 0.9615, 0.3135, 0.9267], ["Sc", 0.4574, 0.779, 0.8582], ["Sc", 0.6922, 0.7964, 0.7031], ["O", 0.3429, 0.3322, 0.9718], ["O", 0.9623, 0.6159, 0.785], ["Sc", 0.6086, 0.8601, 0.6258], ["Al", 0.9158, 0.5186, 0.5907], ["O", 0.6868, 0.2969, 0.5188], ["O", 0.106, 0.3119, 0.9106], ["O", 0.7458, 0.7445, 0.7582], ["O", 0.5143, 0.1393, 0.891], ["O", 0.3812, 0.3518, 0.4465], ["O", 0.1012, 0.0441, 0.8815], ["O", 0.8774, 0.8199, 0.9892], ["Al", 0.1752, 0.2787, 0.6523], ["Al", 0.3244, 0.7862, 0.6286], ["Sc", 0.4806, 0.3009, 0.4911], ["O", 0.123, 0.2972, 0.5347], ["Sc", 0.3992, 0.1731, 0.7468], ["O", 0.0854, 0.5722, 0.8578], ["Al", 0.9577, 0.5404, 0.8312], ["O", 0.5332, 0.633, 0.9641], ["Sc", 0.6935, 0.8901, 0.8764], ["Al", 0.0992, 0.6171, 0.76], ["Al", 0.5205, 0.6014, 0.5061], ["O", 0.8216, 0.8156, 0.4924], ["O", 0.2767, 0.0515, 0.738], ["O", 0.2486, 0.9754, 0.9354], ["O", 0.9334, 0.1193, 0.709], ["O", 0.552, 0.3496, 0.9464], ["O", 0.4078, 0.9555, 0.544], ["O", 0.8775, 0.3625, 0.8895], ["O", 0.6383, 0.0194, 0.8267], ["Al", 0.2598, 0.4, 0.7865], ["O", 0.157, 0.0379, 0.8014], ["O", 0.8513, 0.9535, 0.8545], ["Al", 0.8751, 0.2904, 0.8446], ["O", 0.0827, 0.242, 0.7633], ["O", 0.3537, 0.1352, 0.8103], ["Al", 0.1852, 0.1889, 0.5109], ["O", 0.0043, 0.9713, 0.492], ["O", 0.5511, 0.1789, 0.7756], ["O", 0.6645, 0.5732, 0.7922], ["O", 0.8259, 0.5809, 0.857], ["O", 0.7718, 0.7542, 0.9068], ["O", 0.7237, 0.4352, 0.603], ["O", 0.3414, 0.1959, 0.5059], ["Al", 0.8631, 0.9472, 0.5096], ["O", 0.1086, 0.8392, 0.8502], ["O", 0.774, 0.8035, 0.6371], ["O", 0.6552, 0.6699, 0.4998], ["O", 0.5963, 0.0035, 0.5896], ["O", 0.1372, 0.6091, 0.4593], ["Al", 0.4436, 0.2101, 0.6483], ["O", 0.1155, 0.68, 0.993], ["O", 0.0684, 0.5039, 0.5915], ["O", 0.324, 0.3009, 0.6608], ["O", 0.2946, 0.1742, 0.8932], ["O", 0.544, 0.7445, 0.732], ["O", 0.9067, 0.3927, 0.56], ["O", 0.8051, 0.9253, 0.5587], ["O", 0.9234, 0.4369, 0.7316], ["O", 0.9649, 0.1674, 0.9408], ["O", 0.3834, 0.9761, 0.4652], ["O", 0.9653, 0.0096, 0.6374], ["Sc", 0.9197, 0.0462, 0.9025], ["O", 0.9554, 0.6686, 0.9311], ["Sc", 0.7226, 0.0737, 0.5612], ["O", 0.7626, 0.5599, 0.6961], ["O", 0.2299, 0.8347, 0.5024], ["O", 0.1894, 0.6999, 0.6321], ["Al", 0.3346, 0.6437, 0.8034], ["O", 0.3643, 0.533, 0.7096], ["O", 0.1291, 0.1456, 0.6717], ["O", 0.9196, 0.5258, 0.645], ["O", 0.5076, 0.339, 0.8536], ["O", 0.3153, 0.799, 0.6867], ["O", 0.6089, 0.6934, 0.661], ["O", 0.0012, 0.904, 0.9249], ["O", 0.3665, 0.497, 0.806], ["Sc", 0.9435, 0.1778, 0.6555], ["Al", 0.1389, 0.8972, 0.903], ["O", 0.5566, 0.1598, 0.4657], ["O", 0.5619, 0.5631, 0.8701], ["O", 0.7821, 0.0729, 0.5027], ["O", 0.008, 0.7813, 0.6464], ["O", 0.1584, 0.4171, 0.6767], ["Al", 0.6815, 0.6139, 0.8419], ["O", 0.1982, 0.0462, 0.5278], ["O", 0.1405, 0.1509, 0.9876], ["Al", 0.1118, 0.0011, 0.6565], ["O", 0.0571, 0.8406, 0.5597], ["Al", 0.3428, 0.0435, 0.5085], ["O", 0.9393, 0.1531, 0.8467], ["Al", 0.1034, 0.655, 0.9426], ["Al", 0.1006, 0.8044, 0.606], ["Sc", 0.5772, 0.1963, 0.8354], ["O", 0.3983, 0.1398, 0.6056], ["Al", 0.6021, 0.7171, 0.7795], ["O", 0.8467, 0.8927, 0.7015], ["Al", 0.1692, 0.7045, 0.8571], ["O", 0.3174, 0.6697, 0.8559], ["O", 0.7874, 0.9609, 0.9329], ["Sc", 0.4292, 0.2842, 0.9065], ["O", 0.4299, 0.9022, 0.6297], ["O", 0.4185, 0.7125, 0.4937], ["Al", 0.3005, 0.4071, 0.6994], ["O", 0.7441, 0.2336, 0.8284], ["O", 0.2133, 0.3415, 0.8318], ["O", 0.0616, 0.279, 0.6176], ["O", 0.1745, 0.7484, 0.9108], ["O", 0.5302, 0.8875, 0.8975], ["O", 0.6411, 0.7603, 0.8359]]}, "definitions": "The barrier for holes is the channel's valence edge less the insulator's, and that for electrons is the insulator's conduction edge less the channel's. By our own rule, the glass's valence edge passes over one filled level for every 20 anions, which in oxides usually puts it 0.2 to 0.7 eV under the highest, and with nitrogen can put it further. Its conduction edge passes over up to as many empty levels that are spread over fewer than ten atoms.", "run_times": ["r²SCAN and HSE06 on the channel's crystal in our DFT code (8 atoms): 279 s on 16 vCPUs (AMD EPYC).", "melt, quench and vibrations of the glass with PET-MAD, 6 runs (120 atoms): 1,468 to 2,858 s each on 4 vCPUs (AMD EPYC, Intel Xeon).", "r²SCAN relaxation of the glass in our DFT code, 6 runs (120 atoms): 139 to 681 s each on 16 vCPUs (AMD EPYC).", "levels of the glass in our DFT code, once with HSE06 and twice with dielectric-dependent PBE0, 6 runs (120 atoms): 236 to 462 s each on 16 vCPUs (AMD EPYC, Intel Xeon).", "melt and quench of the insulator on the channel with PET-MAD, 10 runs (260 atoms): 1,115 to 1,648 s each on 16 vCPUs (AMD EPYC).", "r²SCAN relaxation of the stack in our DFT code, 10 runs (260 atoms): 337 to 635 s each on 16 vCPUs (Intel Xeon)."]}